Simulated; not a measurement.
{"formula": "Cs2GeB4S9", "space_group": "C2", "property": "refractive index and optical absorption", "method": {"name": "r²SCAN+rVV10 by independent particles, moved to HSE06's gap, without excitons, local fields, phonons or spin–orbit coupling", "program": "dft", "known_error": "In our tests on 54 crystals with direct gaps over 1.2 eV, it missed the refractive index measured below the gap by 3% on average, while Abbe numbers were about a quarter too high, and absorption near the edge was often only half the measured."}, "notes": ["Local fields, which are strong in a molecule or a molecular ion, would lower the index most along its bonds, and can halve the birefringence.", "The onsets share the error of HSE06's gap. In our tests on 150 semiconductors to which it gave 1 to 4 eV, HSE06 missed the measured gap by 0.3 eV on average, and was up to about 1 eV too narrow in ionic ones.", "Coordinates of k are in the reciprocal axes of the conventional cell.", "The remaining notes are on the crystal's structure and ground state.", "The gap in r²SCAN+rVV10 is typically 20 to 30% too narrow, by our tests."], "structure": {"cell": {"a": 10.941, "b": 12.805, "c": 7.586, "beta": 131.87}, "sites": [["Cs", "2a", 0, 0, 0], ["Cs", "2b", 0, 0.2378, 0.5], ["Ge", "2a", 0, 0.5094, 0], ["B", "4c", 0.0948, 0.713, 0.8224], ["B", "4c", 0.1712, 0.8547, 0.5999], ["S", "2b", 0, 0.9459, 0.5], ["S", "4c", 0.1169, 0.7493, 0.3681], ["S", "4c", 0.153, 0.4286, 0.348], ["S", "4c", 0.1795, 0.5958, 0.0057], ["S", "4c", 0.2339, 0.2796, 0.1137]], "relaxed_in": "r²SCAN+rVV10", "starting_structure": "a guess, made by putting other elements into another crystal's structure, and relaxing or resizing it with learned potentials"}, "values": {"refractive_index_at_long_wavelengths": 2.06, "electronic_permittivity": 4.26, "refractive_index_at_589_nm": 2.14, "refractive_index_at_589_nm_by_polarisation": {"at 4° from c": 2.08, "along b": 2.14, "nearly perpendicular to the bc plane": 2.2}, "birefringence_at_long_wavelengths": 0.102, "birefringence_at_589_nm": 0.113, "abbe_number": 19, "onset_of_direct_absorption_at_1_per_μm_eV": 3.48, "onset_above_band_gap_eV": 0.31, "onset_of_direct_absorption_at_10_per_μm_eV": 4.02, "direct_absorption_at_589_nm_per_μm": 0, "efficiency_of_an_ideal_solar_cell_0.5_μm_thick_by_direct_absorption_percent": 1.3}, "ground_state": {"method": "r²SCAN+rVV10", "program": "dft", "energy_above_hull_meV_per_atom": 0, "magnetic_order": "none"}, "notes_on_the_results": {"notes": ["Every transition is moved up by 0.72 eV, which makes the least direct gap 3.33 eV, as in HSE06. The band gap in HSE06 is 3.17 eV, and without phonons nothing is absorbed between the two.", "The transition across r²SCAN+rVV10's least direct gap, at the zone-boundary point k = (0, 1, 0), is weak: its Kane energy 2|p|²/m is 0.05 eV, as a mean over polarisations. The first transition at that point whose mean Kane energy is 1 eV or more lies 2.06 eV higher.", "Some polarisation reaches 1 per μm at 3.46 eV, and at 3.66 eV all of them do, a spread of 0.20 eV. The first polarisation lies along b and the last at 53° from a, 90° apart.", "Up to 10 eV, the mean ε₂, smoothed by 0.1 eV, has a peak of 6.2 at 7.6 eV.", "Sunlight (AM1.5G) offers 1.2 mA/cm² above the band gap of 3.17 eV, of which a film 500 nm thick on a mirror, with no reflection at its front, absorbs 0.5 by direct transitions. With only the radiative loss of a perfect absorber with that gap, a film's efficiency would be 1.3%."]}, "run_times": {"this_property": ["HSE06 single point with band energies (16 atoms, 3×3×3 k-mesh, bands at 5 k-points): 23 s on 16 vCPUs (AMD EPYC).", "r²SCAN+rVV10 single point with independent-particle optics (16 atoms, 48 k-points, 122 bands, k·p interpolation between the k-points): 62 s on 4 vCPUs (Intel Xeon).", "r²SCAN+rVV10 single point with independent-particle optics (16 atoms, 48 k-points, 1 k-point for the optics, 33 empty bands): 62 s on 4 vCPUs (AMD EPYC).", "Together these used 14 vCPU-minutes."]}}